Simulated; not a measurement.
{"formula": "AlN", "space_group": "P6_3mc", "property": "point defect", "of": {"defect": "Au on Al's site"}, "method": {"name": "HSE06 supercell at one k-point, with the atoms relaxed from where r²SCAN left them after a search in PBEsol, and corrected for its size, with r²SCAN's changes of energy in a larger supercell of 156 atoms", "program": "VASP 6.6.1, with our DFT code for the band gap and the permittivities, and pydefect 0.10.1 for the correction", "known_error": "Twelve levels of V to Ni in five semiconductors, none an oxide or halide, lay 0.2 eV too near the valence band on average and up to 0.75; those tests had no larger supercell, no relaxation in the hybrid and no 4d or 5d guest. This method failed a later check on impurities of many sorts, though it would have passed without the cases in Ge. It missed 11 of 52 measured levels, and we allowed at most a fifth. With each missed one put at a band edge, it was off by 17% of the gap on average, and a guess of mid-gap by 24%. That leaves out 54 more, which it hadn't settled or hadn't been run for. Of the 33 in hosts other than Ge it missed 2, and was off by 9%, against that guess's 24%."}, "notes": ["Charges from +4 to −4 were calculated, in a supercell of 64 atoms whose images lie 9.6 Å apart. There, at one mean-value k-point, away from Γ, VASP relaxed 40 defect structures with PBEsol, and then, with r²SCAN, the best at each charge that the defect held. A relaxation stops, often at its first step in the second functional, once it is predicted to gain under 4 meV more in the first or 8 meV in the second, and that gain is counted. One that runs out of steps may have up to 50 meV left. The size correction (after Kumagai and Oba) uses a static permittivity of 7.7 to 9.1 by axis.", "VASP then relaxed the perfect cell and nine of the defect's structures in HSE06, on the same lattice. The perfect cell's atoms hardly moved. The valence-band top is the perfect cell's highest level, moved by r²SCAN's step from its k-point to the true top, and the gap of 5.6 eV is HSE06's by our DFT code.", "Where Au has a partly filled d or f shell, its levels are less sure, since its starting structures and spins come from semilocal functionals, and a hybrid too can misplace such a shell.", "Each charge's spin was chosen at a k-point that splits degenerate levels, and in PBEsol unless another came close there, so a higher one may be the true one. An electron that might trap itself beside it wasn't sought. Only the nearest neighbours are listed, so longer bonds may be left out.", "Spin–orbit coupling is left out, though it is strong in the 5d shell of Au, so any level or spin that involves that shell is less sure.", "The remaining notes are on the crystal's structure and ground state.", "The gap in r²SCAN is typically 20 to 30% too narrow, by our tests."], "caution": "Some of these results are doubtful; see the notes after them.", "structure": {"cell": {"a": 3.107, "c": 4.979}, "sites": [["Al", "2b", "1/3", "2/3", 0], ["N", "2b", "1/3", "2/3", 0.3816]], "relaxed_in": "r²SCAN", "starting_structure": "a measured one from the Crystallography Open Database"}, "values": {"host_band_gap_eV": 5.6, "stable_charges": [1, 0, -1, -2], "transition_levels": [{"charges": "+1/0", "above_valence_band_eV": 1.18, "below_conduction_band_eV": 4.42}, {"charges": "0/-1", "above_valence_band_eV": 1.96, "below_conduction_band_eV": 3.64}, {"charges": "-1/-2", "above_valence_band_eV": 2.79, "below_conduction_band_eV": 2.81}], "capture_of_a_carrier": {"charge_before": -1, "captures": "electron", "zero_phonon_line_eV": 2.81, "relaxation_energy_eV": 0.69, "mean_phonon_energy_meV": 73, "huang_rhys_factor": 9.4, "classical_barrier_to_nonradiative_capture_eV": 1.62, "emission_peak_if_radiative_eV": 2.12, "emission_width_at_300_K_eV": 0.56}}, "ground_state": {"method": "r²SCAN", "program": "our DFT code", "energy_above_hull_meV_per_atom": 0, "magnetic_order": "none"}, "notes_on_the_results": {"notes": ["With r²SCAN, VASP also relaxed the states that are stable or nearly so in a larger supercell, of 156 atoms whose images lie 12.3 Å apart, and corrected them likewise. That changed their energies by −0.09 eV at +2, −0.02 eV at +1, +0.02 eV at 0, −0.01 eV at −1 and 0.00 eV at −2. HSE06 wasn't run in that cell, and its energies at those charges are given the same changes.", "As the Fermi level rises through the gap, the defect's charge goes from +1 to 0, then −1, then −2. (+1/0) lies 1.18 eV above the valence-band top and 4.42 eV below the conduction-band bottom. (0/−1) lies 1.96 eV above the valence-band top and 3.64 eV below the conduction-band bottom. (−1/−2) lies 2.79 eV above the valence-band top and 2.81 eV below the conduction-band bottom.", "Counting from the valence-band top, the study from r²SCAN's energies, in the same gap, has (+2/+1) at 0.32 eV; (+1/0) at 1.44 eV; (0/−1) at 2.22 eV; (−1/−2) at 2.99 eV.", "At a charge of 0, with two unpaired electrons and 70% of the atoms' spin on one Au and two N, it has 4 N at 2.10 to 2.17 Å, where Al had 4 N at 1.89 Å. At a charge of −1, with one unpaired electron and 72% of the atoms' spin on one Au and one N, it has 4 N at 2.15 to 2.22 Å, where Al had 4 N at 1.89 Å. At a charge of +1, with three unpaired electrons and 75% of the atoms' spin on one Au and three N, it has 4 N at 2.11 Å, where Al had 4 N at 1.89 Å. At a charge of −2, it has 4 N at 2.20 to 2.28 Å, where Al had 4 N at 1.89 Å.", "The defect's own relaxation in HSE06 gained 0.06 eV at +4, 0.04 eV at +3, 0.02 eV at +2, 0.01 eV at +1, 0.01 eV at 0, 0.01 eV at −1, 0.01 eV at −2, 0.01 eV at −3 and 0.01 eV at −4.", "At a charge of −1 the defect can capture an electron from the conduction-band bottom, which frees 2.81 eV. The atoms then move, by 2.9 amu^½ Å in mass-weighted distance, and give 0.69 eV to phonons, so the emission peaks at 2.12 eV. Of that relaxation, 0.25 eV is the correction for the cell's size, mostly for the ions' polarisation beyond it. The motion and its forces are only those within the cell. By the forces that set off that motion, the phonons' mean energy is 73 meV, and so the Huang–Rhys factor is 9.4. That makes the band 0.53 eV wide at half its height in the cold, and 0.56 eV at 300 K. The two states' parabolas cross 1.6 eV up, which is the classical barrier to capture without light. Any error in HSE06's gap passes into these energies. Stiff modes rule the phonons' mean energy, so the Huang–Rhys factor is a lower bound. This isn't the light of a transition within Au's own d or f shells, which wasn't calculated. In our one test, HSE06 put the emission of C in GaN 0.6 eV too low.", "HSE06 often makes so wide a gap too narrow, by a few tenths of an eV or, in the widest, by over 2 eV, so levels may lie further from one edge or both than is given, and one just inside the true gap may be missed.", "The functionals r²SCAN, HSE06 and DD-RSH-CAM agree that this defect can turn positive (a donor level) or negative (an acceptor level), but not on its charges: in r²SCAN and DD-RSH-CAM it is stable at a charge of +2, +1, 0, −1 and −2; in HSE06 at +1, 0, −1 and −2. A level counts here however deep it is, and needn't dope the crystal. Of the levels that can be compared, (+1/0) differs most: r²SCAN, HSE06 and DD-RSH-CAM put it 26%, 21% and 28% of the way up their gaps, and differ by 7% of the gap. These results aren't independent: each hybrid starts from r²SCAN's structures and spins and tries no other charge, and r²SCAN takes HSE06's band edges.", "Across a series of dopants on Al's site in this crystal, r²SCAN, HSE06 and DD-RSH-CAM mostly agree on the trend of the levels that all three give as values. Among 11 dopants, 52 pairs of those levels have the same charges and lie at least 5% of the gap apart in some functional, and all three put 49 of these pairs in the same order. That leaves out any level that one of them doesn't settle, on which they may agree less. On whether a dopant can turn positive, negative, both or neither anywhere in the gap, they agree for 10 of the 13 whose stable charges all three give.", "The remaining notes are on the crystal's structure and ground state.", "Only estimates put some other structures of this formula higher, so one may still be lower. They rest partly on a stored DFT result in our DFT code's r²SCAN, and partly on structures that a learned potential relaxed, and DFT didn't."]}, "run_times": {"this_property": ["Our DFT code, r²SCAN single point (4 atoms, 320 k-points): 4 s on 4 vCPUs (AMD EPYC).", "Our DFT code, HSE06 single point (4 atoms, 144 k-points): 3 s on 16 vCPUs (AMD EPYC).", "Our DFT code, r²SCAN single point with band energies (4 atoms, 600 k-points, bands at 4 k-points): 4 s on 4 vCPUs (AMD EPYC).", "Our DFT code, r²SCAN DFPT Γ-point phonons, permittivity and Born charges with their ground state (4 atoms, 320 k-points, further k-points of its own for the field's response): 8 s on 4 vCPUs (Intel Xeon).", "pydefect, finite-size charge corrections, 57 runs: 1 to 3 s each on 4 vCPUs (AMD EPYC), summing to 2.2 min.", "Its runs, timed or not, include those on the perfect crystal, and the semilocal search for the defect's structures."]}}